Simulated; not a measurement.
{"formula": "Ac2BiIrO8", "space_group": "P-1", "property": "band gap", "method": {"name": "HSE06, without phonons or spin–orbit coupling", "program": "dft", "known_error": "In our one test on a magnet of a 4d or 5d metal HSE06's gap was about 2 eV wider than the measured one, and in 44 magnetic insulators of 3d metals it missed by 0.7 eV on average."}, "notes": ["Whether the gap is direct is judged in the zone of the magnetic cell, which is twice as large as the crystal's primitive cell and folds its bands.", "Spin–orbit coupling, which is left out, may narrow this gap.", "In our tests on 266 insulators with bismuth, it took 0.45 eV off the gap in the median, and up to 1.7.", "An atomic sphere holds only a third to three quarters of a 4d or 5d ion's spin.", "The remaining notes are on the crystal's structure and ground state.", "The magnetic orders were compared without spin–orbit coupling, which is strong on Ir, and can change which is lowest.", "r²SCAN can choose the wrong magnetic order, or give one to a crystal that really has none."], "structure": {"cell": {"a": 5.391, "b": 6.284, "c": 6.442, "alpha": 75.87, "beta": 75.69, "gamma": 70.29}, "sites": [["Bi", "1a", 0, 0, 0], ["Ac", "2i", 0.3831, 0.3525, 0.3096], ["Ir", "1b", 0, 0, 0.5], ["O", "2i", 0.2141, 0.0669, 0.2082], ["O", "2i", 0.2016, 0.6811, 0.5297], ["O", "2i", 0.2298, 0.06, 0.6647], ["O", "2i", 0.2557, 0.6692, 0.0175]], "relaxed_in": "r²SCAN", "starting_structure": "a calculated one from the Alexandria database"}, "values": {"band_gap_eV": 2.2, "gap_type": "indirect", "least_direct_gap_eV": 2.23, "band_gap_with_spin_orbit_eV": null, "sizes_of_the_largest_moments_within_atomic_spheres_μB": {"Ir": 0.88, "O": 0.22}}, "ground_state": {"method": "r²SCAN", "program": "dft", "energy_above_hull_meV_per_atom": 8, "band_gap_eV": 0.94, "band_gap_with_spin_orbit_eV": 0.91, "magnetic_order": "antiferromagnetic"}, "notes_on_the_results": {"notes": ["HSE06 with spin–orbit coupling isn't set up here for magnets. The change that the coupling makes in r²SCAN would leave a gap of 2.17 eV, but what it does to this partly filled shell there needn't hold in HSE06."]}, "run_times": {"this_property": ["HSE06 single point with band energies (24 atoms, 18 k-points, bands at 2 k-points, spin-polarised): 71 s on 32 vCPUs (Intel Xeon)."]}}